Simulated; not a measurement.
{"formula": "Th3NpN6", "space_group": "R-3", "property": "electric field gradients and quadrupole couplings", "method": {"name": "r²SCAN", "program": "dft", "known_error": "In our tests on 74 crystals, none a known magnet or with a U, 83 quadrupole couplings lay typically 10% from the measured ones, but small ones can be far off, and in four salts with nearly degenerate d orbitals Fe's Mössbauer splittings were mostly 1.6 to 3 times too large."}, "notes": ["The gradients are for atoms at rest. Vzz is the tensor's principal value of largest size. A coupling is the size of eQVzz/h, for the isotope's tabulated quadrupole moment Q (Stone, IAEA, INDC(NDS)-0833, 2021). A site's number counts its element's sites in the structure's order.", "Spin–orbit coupling is left out, which can move the gradients at and beside Th and Np. In our tests it moved some heavy elements' by next to nothing, and Bi's in Bi₂Se₃ by over half.", "We haven't compared a gradient at Th with measurement, so the known error doesn't cover it.", "The gradients are those of the magnetic state, whose order, uneven filling of the orbitals or slight distortion can give a site a gradient or an asymmetry that the structure's symmetry forbids. Where it makes a site's atoms differ, the largest is given. An NQR line leaves out the hyperfine field of that order, which would split it.", "The remaining notes are on the crystal's structure and ground state.", "A partly filled 5f shell has several states in r²SCAN, and a calculation can end in one that is up to 0.1 eV per atom above the lowest, with another gap and another ranking of the magnetic orders.", "The ground state's moments on neptunium are the spins alone, without the orbital moments that spin–orbit coupling brings. The real moments on neptunium, and their order, may be quite different, or they may vanish.", "r²SCAN puts the filled 5f levels of neptunium too high and the empty ones too low, so the real gap may be much wider than r²SCAN's.", "With spin–orbit coupling a gap in r²SCAN is usually too narrow, so it needn't be nearer the real one than the gap without.", "r²SCAN can choose the wrong magnetic order, or give one to a crystal that really has none."], "caution": "The crystal's structure or ground state is in some doubt; see the notes after the results.", "values": {"sites": {"Th": {"Vzz_1e21_V_per_m2": -34.5, "asymmetry": 0.13, "isotope": "229Th", "quadrupole_coupling_size_MHz": 2595, "highest_NQR_line_MHz": 776}, "Np1": {"Vzz_1e21_V_per_m2": null}, "Np2": {"Vzz_1e21_V_per_m2": null}, "N1": {"Vzz_1e21_V_per_m2": 1.01, "asymmetry": 0.32, "Vzz_axis": "at 53° to its shortest bond (to Np)", "isotope": "14N", "quadrupole_coupling_size_MHz": 0.499, "highest_NQR_line_MHz": 0.415}, "N2": {"Vzz_1e21_V_per_m2": 0.95, "asymmetry": 0.36, "Vzz_axis": "at 44° to its shortest bond (to Np)", "isotope": "14N", "quadrupole_coupling_size_MHz": 0.47, "highest_NQR_line_MHz": 0.395}}}, "structure": {"cell": {"a": 10.056, "c": 11.686}, "sites": [["Th", "18f", 0.0377, 0.2661, 0.2103], ["Np", "3a", 0, 0, 0], ["Np", "3b", 0, 0, 0.5], ["N", "18f", 0.026, 0.179, 0.8813], ["N", "18f", 0.0332, 0.2062, 0.4092]], "relaxed_in": "r²SCAN", "starting_structure": "a calculated one from the Alexandria database"}, "ground_state": {"method": "r²SCAN", "program": "dft", "energy_above_hull_meV_per_atom": 0, "magnetic_order": "ferrimagnetic", "kind_of_order_is_decided_in_this_method": false}, "notes_on_the_results": {"notes": ["In 10²¹ V/m², Vzz comes out as −54.7 (asymmetry 0.00) at Np1 and +58.0 (asymmetry 0.00) at Np2. That isn't given as a value, since the f shell may be partly filled, and this calculation can't be relied on for which of its orbitals are filled.", "By Löwdin's projections, N1's p orbital along the axis of Vzz holds 1.35 electrons, and the two across it 1.34 each on average; N2's p orbital along the axis of Vzz holds 1.33 electrons, and the two across it 1.35 each on average. These counts move charge from anions to cations, so they compare only between sites with like neighbours, and to about 0.03 electron. In our tests an imbalance of under 0.2 electron followed the gradient poorly.", "The remaining notes are on the crystal's structure and ground state.", "The magnetic order is undecided, since the lowest states are too close to rank with confidence."]}, "run_times": {"this_property": ["r²SCAN single point with electric field gradients (20 atoms, 128 k-points, spin-polarised): 35 s on 16 vCPUs (Intel Xeon).", "r²SCAN single point (20 atoms, 128 k-points, spin-polarised): 32 s on 16 vCPUs (AMD EPYC).", "Together these used 18 vCPU-minutes."]}}